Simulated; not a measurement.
{"formula": "SrB2S4", "space_group": "I4/m", "property": "band gap", "method": {"name": "HSE06, without phonons or spin–orbit coupling, but for the values that name the coupling", "program": "dft", "known_error": "In our tests on 150 semiconductors to which it gave 1 to 4 eV, HSE06 missed the measured gap by 0.3 eV on average, and was up to about 1 eV too narrow in ionic ones."}, "notes": ["HSE06's band edges were sought on its k-mesh, at points where the ground state's bands lie at or near their edges, and where its own levels pointed to a narrower gap. So a place that symmetry doesn't fix is usually taken from those bands, and is only rough.", "Coordinates of k are in the reciprocal axes of the conventional cell."], "values": {"band_gap_eV": 3.8, "gap_type": "indirect", "valence_top_at": "near k = (0.38, 0.56, 0)", "conduction_bottom_at": "zone-boundary point k = (0.5, 0.5, 0)", "least_direct_gap_eV": 3.84, "least_direct_gap_at": "zone-boundary point k = (0.5, 0.5, 0)", "band_gap_with_spin_orbit_eV": 3.8}, "structure": {"cell": {"a": 7.329, "c": 5.105}, "sites": [["Sr", "2a", 0, 0, 0], ["B", "4d", 0, 0.5, 0.25], ["S", "8h", 0.158, 0.3805, 0]], "relaxed_in": "r²SCAN", "starting_structure": "a calculated one from the Alexandria database"}, "ground_state": {"method": "r²SCAN", "program": "dft", "energy_above_hull_meV_per_atom": 62, "band_gap_eV": 3.21, "magnetic_order": "none"}, "notes_on_the_results": {"notes": ["At their nearest, the two edges' k-points lie 0.12 Å⁻¹ apart.", "Spin–orbit coupling doesn't change the gap in r²SCAN on this structure, and so is taken not to change HSE06's.", "The remaining notes are on the crystal's structure and ground state.", "The crystal lies 62 meV per atom above another structure of this formula, a measured one (COD 4027828) in space group P2_1/c."]}, "run_times": {"this_property": ["HSE06 single point with band energies (7 atoms, 45 k-points, bands at 7 k-points): 4 s on 16 vCPUs (AMD EPYC).", "r²SCAN+SOC single point with band energies (7 atoms, 96 k-points, with a search for the band edges over many further k-points): 6 s on 16 vCPUs (Intel Xeon).", "Together these used 2.7 vCPU-minutes.", "Of these, the runs added for a study of the band edges with spin–orbit coupling (methods run: r²SCAN+SOC) used 96 vCPU-seconds.", "A calculation may also rest on runs that weren't added for it."]}}